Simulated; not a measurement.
{"formula": "CaTiPt2Zn", "space_group": "I-4m2", "property": "optical response and colour of a metal", "method": {"name": "r²SCAN", "program": "dft", "known_error": "In our tests on 21 metals, its reflectance near 633 nm missed the measured one by 4 percentage points in the median, but by 19 to 28 in copper, TiN and AuAl₂, and in an earlier test by 38 in VN."}, "notes": ["The spectrum is that of independent particles, without local fields or spin–orbit coupling. The free electrons' damping isn't calculated, but taken as 0.1 eV. The transitions between bands are smeared by 0.1 eV, and their lifetimes, which would smooth peaks and dips, are left out.", "A reflectance is a flat surface's at normal incidence, and the colour is that of its mirror reflection in daylight. They and ε are means over polarisations. The film is free-standing and has that mean ε, and the sunlight is AM1.5G. The sphere is far smaller than the wavelength, and a value for a range is a mean over photon energy. The dip is the lowest clear local minimum from 390 to 750 nm, and its place is only rough.", "The lowest plasmon is taken as the first energy at which ε₁ rises through zero with an ε₂ under 2, or under 5 if that zero is sharp. The strongest peak of energy loss can lie far higher. Over 8 eV ε₁ often grazes zero, so the plasmon can be many eV wide, and another zero could have counted. Its energy hasn't been tested against measurement."], "values": {"unscreened_plasma_energy_of_free_electrons_eV": 3.15, "least_unscreened_plasma_energy_over_polarisations_eV": 2.9, "polarisation_of_plasmon_and_onset": "across c", "lowest_plasmon_eV": 10.93, "interband_onset_eV": null, "reflectance_percent": {"450 nm": 48, "550 nm": 44, "633 nm": 46, "650 nm": 46}, "permittivity_at_633_nm": {"ε1": 4.9, "ε2": 16}, "dip_in_reflectance": {"wavelength_nm": 520, "reflectance_percent": 41}, "interband_ε2": {"0.5 eV": 67, "0.75 eV": 29, "1 eV": 28, "1.25 eV": 15, "1.5 eV": 16, "2 eV": 16, "3 eV": 16, "5 eV": 8.2}, "colour_CIELAB": {"L*": 72, "a*": 5, "b*": -3, "C*": 6}, "sunlight_absorbed_by_an_opaque_piece_percent": 49, "daylight_through_a_10_nm_film_percent": 30, "width_of_hyperbolic_range_eV": 0.0, "absorption_of_a_small_sphere_in_water_um2_per_um3": {"400 to 700 nm": 14, "700 to 1350 nm": 7.2}, "mean_interband_ε2_from_800_to_2500_nm": 27}, "structure": {"cell": {"a": 4.047, "c": 11.634}, "sites": [["Ca", "2a", 0, 0, 0], ["Ti", "2c", 0, 0.5, 0.25], ["Pt", "4e", 0, 0, 0.3862], ["Zn", "2d", 0, 0.5, 0.75]], "relaxed_in": "r²SCAN", "starting_structure": "a calculated one from the Alexandria database"}, "ground_state": {"method": "r²SCAN", "program": "dft", "energy_above_hull_meV_per_atom": 74, "magnetic_order": "none"}, "notes_on_the_results": {"notes": ["The free electrons' plasma energy is 3.15 eV (3.3 across c and 2.9 along c). The plasmon is given for light polarised across c, where the crystal conducts best. That polarisation's ε₁ first rises through zero at 1.29 eV, but with an ε₂ of 13 that is too damped to count as a plasmon. The lowest zero that is sharp, or has little loss, is the plasmon at 10.93 eV.", "Up to 8 eV, the mean ε₂ of the transitions between bands has a local peak of 17 at 2.8 eV. For light polarised across c, the ε₂ of the transitions between bands is already over 1 at 0.3 eV, the lowest energy that is looked at, so no onset is given. A clear window, in which it stays under 1 just above the plasmon, is looked for only where the plasmon lies under 5 eV.", "At 633 nm, depending on the polarisation, it reflects 46% across c and 48% along c, a contrast of 2 points.", "Between 0.5 and 5 eV, a small sphere of it in water absorbs with its most prominent peak at 3.21 eV, where its cross-section for each volume is 28 μm² per μm³ and ε is −0.19 + 8.2i for the polarisation that absorbs most. By 5 eV that cross-section has risen further, to 65. The sphere's plasmon needs ε₁ near −3.5 and a small ε₂.", "From 3.23 eV to 4.34 eV, ε₁ is negative for one polarisation and positive for another, and that is the widest of several such stretches. But to count as hyperbolic it has to be larger in size than ε₂ in both, and no such range is 0.05 eV wide. Within that stretch it comes nearest at 3.48 eV, where ε is 3.7 + 8.6i across c and −12 + 19i along c."]}, "run_times": {"this_property": ["r²SCAN single point with independent-particle optics (5 atoms, 800 k-points, 400-point k-mesh for the optics, 85 bands, k·p interpolation between the k-points): 48 s on 4 vCPUs (AMD EPYC)."]}}